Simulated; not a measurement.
{"formula": "KSnAs", "space_group": "P6_3mc", "property": "infrared spectrum", "method": {"name": "r²SCAN+rVV10, from the harmonic vibrations at Γ and the Born charges, with the response to a field in r²SCAN", "program": "dft", "known_error": "In our tests of r²SCAN on 200 measured infrared and Raman lines of 41 crystals, half of the frequencies were within 1.6% and nine in ten within 7%, soft ones worst, but no intensity was compared with a measurement."}, "notes": ["By symmetry, the optical modes are 3E2, seen in Raman spectra alone; 2A1 + 2E1, seen in both Raman and infrared spectra; and 3B1, seen in neither.", "Only a few kinds of bond are examined in naming a mode's motion, so it may also stretch others.", "The lines are at their harmonic, transverse frequencies. Stability away from Γ wasn't calculated. Intensities are areas, averaged over directions and for a mole of the formula as it's written. A relative one has the largest as 100, and is null where symmetry forbids the line. Brackets give the direction of the field that is absorbed. Only the main shares of the kinetic energy are given.", "The values leave out spin–orbit coupling."], "caution": "The crystal's structure or ground state is in some doubt; see the notes after the results.", "structure": {"cell": {"a": 4.115, "c": 12.682}, "sites": [["K", "2b", "1/3", "2/3", 0], ["Sn", "2a", 0, 0, 0.2181], ["As", "2b", "1/3", "2/3", 0.3221]], "relaxed_in": "r²SCAN+rVV10", "starting_structure": "a measured one from the Crystallography Open Database"}, "values": {"infrared_active_lines": 4, "strongest_line_cm-1": 187, "its_intensity_km_per_mol": 222, "total_intensity_km_per_mol": 333, "highest_polar_longitudinal_frequency_cm-1": 219, "lines": [{"frequency_cm-1": 39, "symmetry": "E2", "relative_intensity": null, "raman_active": true, "kinetic_energy": "Sn 61%, As 36%"}, {"frequency_cm-1": 62, "symmetry": "B1", "relative_intensity": null, "raman_active": false, "kinetic_energy": "Sn 60%, As 38%"}, {"frequency_cm-1": 89, "symmetry": "E2", "relative_intensity": null, "raman_active": true, "kinetic_energy": "K 95%"}, {"frequency_cm-1": 98, "symmetry": "E1 (⊥ c)", "relative_intensity": 10, "raman_active": true, "kinetic_energy": "K 82%, Sn 15%"}, {"frequency_cm-1": 135, "symmetry": "A1 (∥ c)", "relative_intensity": 37, "raman_active": true, "kinetic_energy": "K 83%"}, {"frequency_cm-1": 140, "symmetry": "B1", "relative_intensity": null, "raman_active": false, "kinetic_energy": "K 94%"}, {"frequency_cm-1": 187, "symmetry": "E1 (⊥ c)", "relative_intensity": 100, "raman_active": true, "kinetic_energy": "As 65%, Sn 34%", "motion": "stretches Sn–As"}, {"frequency_cm-1": 188, "symmetry": "E2", "relative_intensity": null, "raman_active": true, "kinetic_energy": "As 64%, Sn 34%", "motion": "stretches Sn–As"}, {"frequency_cm-1": 216, "symmetry": "A1 (∥ c)", "relative_intensity": 4, "raman_active": true, "kinetic_energy": "As 60%, Sn 40%", "motion": "stretches Sn–As"}, {"frequency_cm-1": 223, "symmetry": "B1", "relative_intensity": null, "raman_active": false, "kinetic_energy": "As 61%, Sn 35%", "motion": "stretches Sn–As"}]}, "ground_state": {"method": "r²SCAN+rVV10", "program": "dft", "energy_above_hull_meV_per_atom": 0, "magnetic_order": "none"}, "notes_on_the_results": {"notes": ["The Born charges, as means over directions and each element's atoms, are 1.09 for K, 1.03 for Sn and −2.11 for As. A line's dipole needn't follow from the mean Born charges, since their principal values run from 0.81 to 1.63 for K, from −0.30 to 1.69 for Sn and from −2.51 to −1.33 for As.", "The remaining notes are on the crystal's structure and ground state.", "At its size, the gap in r²SCAN+rVV10 is typically 20 to 40% too narrow, by our tests, and can be under half the real one."]}, "run_times": {"this_property": ["r²SCAN+rVV10 finite-difference Γ-point phonons with their ground state (6 atoms, 243 k-points): 21 s on 16 vCPUs (AMD EPYC).", "r²SCAN DFPT permittivity and Born charges with their ground state (6 atoms, 243 k-points, further k-points of its own for the field's response): 57 s on 16 vCPUs (AMD EPYC).", "Together these used 21 vCPU-minutes."]}}